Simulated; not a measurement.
{"formula": "NbGe2", "space_group": "I4/mmm", "property": "plasma frequency and Fermi velocity", "method": {"name": "r²SCAN", "program": "The DFT code and BoltzTraP2 26.3.1", "known_error": "In our tests on 28 metals, its plasma frequencies missed the measured ones by 13% in the median and were mostly too high, most of all in the magnets Fe and FeSn, at 1.7 and 2.6 times the measured."}, "notes": ["BoltzTraP2 interpolated the bands from 338 irreducible k-points. The sums over the Fermi surface are at 300 K, without spin–orbit coupling. The plasma frequency is Drude's, unscreened. All electrons are taken to have one mean free path λ, which isn't calculated. Correlations that make electrons heavier are left out."], "values": {"plasma_frequency_eV": 5.48, "rms_fermi_velocity_1e5_m_per_s": 8.18, "resistivity_times_mean_free_path_1e-16_ohm_m2": 13.9, "lowest_plasma_frequency_eV": 4.65, "highest_plasma_frequency_eV": 5.85, "resistivity_times_mean_free_path_along_best_axis_1e-16_ohm_m2": 12.6, "resistivity_times_mean_free_path_along_worst_axis_1e-16_ohm_m2": 17.5}, "structure": {"cell": {"a": 3.387, "c": 8.507}, "sites": [["Nb", "2a", 0, 0, 0], ["Ge", "4e", 0, 0, 0.3363]], "relaxed_in": "r²SCAN", "starting_structure": "a calculated one from the Alexandria database"}, "ground_state": {"method": "r²SCAN", "program": "dft", "energy_above_hull_meV_per_atom": 85, "magnetic_order": "none"}, "notes_on_the_results": {"notes": ["The plasma frequency is 5.85 eV in the ab plane and 4.65 along c, with a root mean square of 5.48. On their own k-mesh, these sums have 0.28 states per eV and atom at the Fermi level.", "The resistivity times λ is 12.6 × 10⁻¹⁶ Ω m² in the ab plane and 17.5 along c, with a harmonic mean of 13.9.", "The remaining notes are on the crystal's structure and ground state.", "The crystal lies 85 meV per atom above another structure of this formula, one from the Materials Project in space group P6_222."]}, "run_times": {"this_property": ["r²SCAN single point with band energies, 3 runs (3 atoms, 864 k-points): from 7 s (bands at 153 k-points) to 10 s (bands at 338 k-points) on 4 vCPUs (AMD EPYC), summing to 26 s.", "BoltzTraP2, band interpolation and Boltzmann transport, 2 runs (3 atoms, 3 bands): 5 s (153 irreducible k-points) and 6 s (338 irreducible k-points) on 4 vCPUs (AMD EPYC).", "Together these used 2.5 vCPU-minutes."]}}